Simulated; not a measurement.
{"formula": "Rb2NaUBr6", "space_group": "P2_1/c", "property": "electric field gradients and quadrupole couplings", "method": {"name": "r²SCAN+U (U = 1 eV on uranium)", "program": "dft", "known_error": "In our tests on 74 crystals, none a known magnet or with a U, 83 quadrupole couplings lay typically 10% from the measured ones, but small ones can be far off, and in four salts with nearly degenerate d orbitals Fe's Mössbauer splittings were mostly 1.6 to 3 times too large."}, "notes": ["The gradients are for atoms at rest. Vzz is the tensor's principal value of largest size. A coupling is the size of eQVzz/h, for the isotope's tabulated quadrupole moment Q (Stone, IAEA, INDC(NDS)-0833, 2021). A site's number counts its element's sites in the structure's order.", "Spin–orbit coupling is left out, which can move the gradients at and beside U. In our tests it moved some heavy elements' by next to nothing, and Bi's in Bi₂Se₃ by over half.", "The gradients are those of the magnetic state, whose order, uneven filling of the orbitals or slight distortion can give a site a gradient or an asymmetry that the structure's symmetry forbids. Where it makes a site's atoms differ, the largest is given. An NQR line leaves out the hyperfine field of that order, which would split it.", "The remaining notes are on the crystal's structure and ground state.", "The ground state's moments on uranium are the spins alone, without the orbital moments that spin–orbit coupling brings. The real moments on uranium, and their order, may be quite different, or they may vanish.", "In our tests on UO₂, CeO₂ and CeF₃, the gap in r²SCAN+U was about 1 to 3 eV too narrow (against the measured gaps in Chen and Kaltsoyannis, J. Phys. Chem. C 126, 11426, 2022; Lukens et al., Chemical Science, 2023; and Itoh et al., Journal of Luminescence, 2009).", "With spin–orbit coupling a gap in r²SCAN+U is usually too narrow, so it needn't be nearer the real one than the gap without.", "r²SCAN+U can choose the wrong magnetic order, or give one to a crystal that really has none."], "caution": "Some of these results are doubtful; see the notes after them.", "structure": {"cell": {"a": 7.832, "b": 8.245, "c": 13.675, "beta": 124.31}, "sites": [["Rb", "4e", 0.2249, 0.0723, 0.7487], ["Na", "2a", 0, 0, 0], ["U", "2d", 0.5, 0, 0.5], ["Br", "4e", 0.1506, 0.1963, 0.4533], ["Br", "4e", 0.261, 0.7031, 0.4536], ["Br", "4e", 0.3425, 0.0209, 0.25]], "relaxed_in": "r²SCAN+U (U = 1 eV on uranium)", "starting_structure": "a calculated one from the Alexandria database"}, "values": {"sites": {"Rb": {"Vzz_1e21_V_per_m2": -1.24, "asymmetry": 0.21, "isotope": "87Rb", "quadrupole_coupling_size_MHz": 4.01, "highest_NQR_line_MHz": 2.02}, "Na": {"Vzz_1e21_V_per_m2": -0.135, "asymmetry": 0.87, "isotope": "23Na", "quadrupole_coupling_size_MHz": 0.34, "highest_NQR_line_MHz": 0.19}, "U": {"Vzz_1e21_V_per_m2": null}, "Br1": {"Vzz_1e21_V_per_m2": 7.02, "asymmetry": 0.24, "Vzz_axis": "towards a neighbouring U", "isotope": "79Br", "quadrupole_coupling_size_MHz": 52.4, "highest_NQR_line_MHz": 26.5}, "Br2": {"Vzz_1e21_V_per_m2": 7.75, "asymmetry": 0.29, "Vzz_axis": "towards a neighbouring U", "isotope": "79Br", "quadrupole_coupling_size_MHz": 57.8, "highest_NQR_line_MHz": 29.3}, "Br3": {"Vzz_1e21_V_per_m2": 7.37, "asymmetry": 0.35, "Vzz_axis": "towards a neighbouring U", "isotope": "79Br", "quadrupole_coupling_size_MHz": 55.0, "highest_NQR_line_MHz": 28.1}}}, "ground_state": {"method": "r²SCAN+U", "program": "dft", "energy_above_hull_meV_per_atom": 15, "magnetic_order": "ferromagnetic", "kind_of_order_is_decided_in_this_method": false}, "notes_on_the_results": {"notes": ["In 10²¹ V/m², Vzz comes out as +2.08 (asymmetry 0.62) at U. That isn't given as a value, since the f shell may be partly filled, and this calculation can't be relied on for which of its orbitals are filled.", "By Löwdin's projections, Br1's p orbital along the axis of Vzz holds 1.79 electrons, and the two across it 1.89 each on average; Br2's p orbital along the axis of Vzz holds 1.79 electrons, and the two across it 1.89 each on average; Br3's p orbital along the axis of Vzz holds 1.79 electrons, and the two across it 1.89 each on average. These counts move charge from anions to cations, so they compare only between sites with like neighbours, and to about 0.03 electron. In our tests an imbalance of under 0.2 electron followed the gradient poorly.", "Where the asymmetry is near 1, Vzz's sign and axis say little.", "The remaining notes are on the crystal's structure and ground state.", "The magnetic order is undecided, since the lowest states are too close to rank with confidence. The spins lie 7.8 Å or more apart and hardly couple, so they would be paramagnetic at all but the lowest temperatures.", "The electrons with a U may settle in several states, and this is the lowest that a search found in this cell."]}, "run_times": {"this_property": ["r²SCAN+U single point with electric field gradients (20 atoms, 72 k-points, spin-polarised): 61 s on 16 vCPUs (Intel Xeon).", "r²SCAN+U single point (20 atoms, 72 k-points, spin-polarised): 67 s on 16 vCPUs (Intel Xeon).", "Together these used 34 vCPU-minutes."]}}